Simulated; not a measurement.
{"formula": "MoO2F2", "space_group": "Cmcm", "property": "refractive index and optical absorption", "method": {"name": "r²SCAN+rVV10 by independent particles, moved to HSE06's gap, without excitons, local fields, phonons or spin–orbit coupling", "program": "dft", "known_error": "In our tests on 54 crystals with direct gaps over 1.2 eV, it missed the refractive index measured below the gap by 3% on average, while Abbe numbers were about a quarter too high, and absorption near the edge was often only half the measured."}, "notes": ["Local fields would lower the index and the absorption most for light polarised perpendicular to its layers. In our tests on four layered semiconductors, that index less the one within the layers was 0.2 to 0.6 too high, so a large birefringence may be half the real one, and a small one many times too small or of the wrong sign.", "The onsets share the error of HSE06's gap. In our tests on 35 oxides of early transition metals to which it gave over 4 eV, HSE06's gap was always wider than the measured one, mostly an edge of absorption, by 1.0 eV on average.", "Coordinates of k are in the reciprocal axes of the conventional cell.", "The remaining notes are on the crystal's structure and ground state.", "In a wide-gap oxide of Ti, V, Nb, Ta, Mo or W, the gap in r²SCAN+rVV10 is typically 0 to 15% below the measured edge of absorption, by our tests."], "caution": "Some of these results are doubtful; see the notes after them.", "values": {"refractive_index_at_long_wavelengths": 2.01, "electronic_permittivity": 4.05, "refractive_index_at_589_nm": 2.06, "refractive_index_at_589_nm_by_polarisation": {"along a": 2.27, "along b": 2.02, "along c": 1.88}, "birefringence_at_long_wavelengths": 0.353, "birefringence_at_589_nm": 0.395, "abbe_number": 27, "onset_of_direct_absorption_at_1_per_μm_eV": 5.56, "onset_above_band_gap_eV": 1.2, "onset_of_direct_absorption_at_10_per_μm_eV": 5.62, "direct_absorption_at_589_nm_per_μm": 0, "efficiency_of_an_ideal_solar_cell_0.5_μm_thick_by_direct_absorption_percent": 0.0}, "structure": {"cell": {"a": 5.517, "b": 5.593, "c": 8.182}, "sites": [["Mo", "4c", 0, 0.1663, 0.25], ["O", "8g", 0.2439, 0.9768, 0.25], ["F", "8f", 0, 0.2543, 0.0318]], "relaxed_in": "r²SCAN+rVV10", "starting_structure": "a calculated one from the Alexandria database"}, "ground_state": {"method": "r²SCAN+rVV10", "program": "dft", "energy_above_hull_meV_per_atom": 0, "magnetic_order": "none"}, "notes_on_the_results": {"notes": ["Every transition is moved up by 1.18 eV, which makes the least direct gap 5.49 eV, as in HSE06. The band gap in HSE06 is 4.36 eV, and without phonons nothing is absorbed between the two.", "The transition across r²SCAN+rVV10's least direct gap, at the zone-boundary point k = (0.5, 0.5, 0), is weak: its Kane energy 2|p|²/m is 0.16 eV, as a mean over polarisations (0.47 along a, 0.00 along b and 0.00 along c). The first transition at that point whose mean Kane energy is 1 eV or more lies 1.13 eV higher.", "Some polarisation reaches 1 per μm at 5.51 eV, and at 5.75 eV all of them do, a spread of 0.25 eV. By axis, it is first reached at 5.51 eV along a, 5.60 eV along b and 5.75 eV along c.", "Up to 12 eV, the mean ε₂, smoothed, has peaks of 9.9 at 6.0 eV, 12 at 6.6 eV and 5.0 at 9.1 eV.", "Spin–orbit coupling, which is left out, narrows the band gap by 0.06 eV, and may move the onsets by as much."]}, "run_times": {"this_property": ["HSE06 single point with band energies (10 atoms, 75 k-points, bands at 8 k-points): 15 s on 16 vCPUs (Intel Xeon).", "r²SCAN+rVV10 single point with independent-particle optics, 2 runs (10 atoms, 128 k-points): 12 s (1 k-point for the optics, 28 empty bands) and 1.9 min (39 empty bands) on 4 vCPUs (AMD EPYC).", "Together these used 12 vCPU-minutes."]}}